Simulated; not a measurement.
{"formula": "FeNi6Zn2", "space_group": "P-62m", "property": "Bader charges", "method": {"name": "r²SCAN, with Bader's analysis of the density", "program": "our DFT code", "known_error": "In our tests on over 100 crystals, our DFT code's and VASP's mean charges of an element differed by 0.01 e in the median, and by about 0.3 e at most, in perchlorates, where our DFT code's match a calculation with all the electrons."}, "notes": ["A Bader charge is not an oxidation state: in a salt it's usually smaller, and in an alloy it also counts how the atoms share the space.", "Our own script averages the atoms' charges, and gives any maximum of the density on a bond between two like atoms of a non-metal or metalloid to those atoms.", "Electrons between the atoms, as in an electride, count as an atom's unless the density has a maximum there.", "The remaining notes are on the crystal's structure and ground state.", "r²SCAN puts the magnetic metals Cr, Fe and Co too low in energy beside many of their compounds, so one that has been made can seem unstable, most of all where that element is among its competing phases.", "r²SCAN can give a metal moments that are too large, or that the real one lacks, and can choose the wrong order."], "values": {"mean_charges_e": {"Fe": 0.4, "Ni": -0.14, "Zn": 0.21}, "mean_basin_volumes_Å3": {"Fe": 10.0, "Ni": 11.5, "Zn": 11.0}}, "structure": {"cell": {"a": 6.831, "c": 2.495}, "sites": [["Fe", "1a", 0, 0, 0], ["Ni", "3f", 0.3555, 0, 0], ["Ni", "3g", 0.7003, 0, 0.5], ["Zn", "2d", "1/3", "2/3", 0.5]], "relaxed_in": "r²SCAN", "starting_structure": "a calculated one from the Alexandria database"}, "ground_state": {"method": "r²SCAN", "program": "our DFT code", "energy_above_hull_meV_per_atom": 121, "magnetic_order": "ferromagnetic"}, "run_times": {"this_property": ["Our DFT code, r²SCAN single point with Bader charges (9 atoms, 1,280 k-points, spin-polarised): 3.3 min on 4 vCPUs (AMD EPYC)."]}}